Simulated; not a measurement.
{"formula": "ZrPtIn5", "space_group": "P4/mmm", "property": "optical response and colour of a metal", "method": {"name": "r²SCAN", "program": "dft", "known_error": "In our tests on 21 metals, its reflectance near 633 nm missed the measured one by 4 percentage points in the median, but by 19 to 28 in copper, TiN and AuAl₂, and in an earlier test by 38 in VN."}, "notes": ["The spectrum is that of independent particles, without local fields or spin–orbit coupling. The free electrons' damping isn't calculated, but taken as 0.1 eV. The transitions between bands are smeared by 0.1 eV, and their lifetimes, which would smooth peaks and dips, are left out.", "A reflectance is a flat surface's at normal incidence, and the colour is that of its mirror reflection in daylight. They and ε are means over polarisations. The film is free-standing and has that mean ε, and the sunlight is AM1.5G. The sphere is far smaller than the wavelength, and a value for a range is a mean over photon energy. The dip is the lowest clear local minimum from 390 to 750 nm, and its place is only rough.", "The lowest plasmon is taken as the first energy at which ε₁ rises through zero with an ε₂ under 2, or under 5 if that zero is sharp. The strongest peak of energy loss can lie far higher. Over 8 eV ε₁ often grazes zero, so the plasmon can be many eV wide, and another zero could have counted. Its energy hasn't been tested against measurement."], "values": {"unscreened_plasma_energy_of_free_electrons_eV": 4.98, "least_unscreened_plasma_energy_over_polarisations_eV": 3.63, "polarisation_of_plasmon_and_onset": "across c", "lowest_plasmon_eV": 12.25, "interband_onset_eV": null, "reflectance_percent": {"450 nm": 55, "550 nm": 57, "633 nm": 54, "650 nm": 56}, "permittivity_at_633_nm": {"ε1": 0.72, "ε2": 21}, "dip_in_reflectance": {"wavelength_nm": 610, "reflectance_percent": 54}, "interband_ε2": {"0.5 eV": 57, "0.75 eV": 39, "1 eV": 29, "1.25 eV": 26, "1.5 eV": 26, "2 eV": 21, "3 eV": 18, "5 eV": 6.7}, "colour_CIELAB": {"L*": 80, "a*": -2, "b*": 0, "C*": 2}, "sunlight_absorbed_by_an_opaque_piece_percent": 38, "daylight_through_a_10_nm_film_percent": 18, "width_of_hyperbolic_range_eV": 0.0, "absorption_of_a_small_sphere_in_water_um2_per_um3": {"400 to 700 nm": 13, "700 to 1350 nm": 4.9}, "mean_interband_ε2_from_800_to_2500_nm": 34}, "structure": {"cell": {"a": 4.638, "c": 7.227}, "sites": [["Zr", "1a", 0, 0, 0], ["Pt", "1b", 0, 0, 0.5], ["In", "1c", 0.5, 0.5, 0], ["In", "4i", 0, 0.5, 0.2896]], "relaxed_in": "r²SCAN", "starting_structure": "a calculated one from the Alexandria database"}, "ground_state": {"method": "r²SCAN", "program": "dft", "energy_above_hull_meV_per_atom": 85, "magnetic_order": "none"}, "notes_on_the_results": {"notes": ["The free electrons' plasma energy is 4.98 eV (5.5 across c and 3.6 along c). The plasmon is given for light polarised across c, where the crystal conducts best. That polarisation's ε₁ first rises through zero at 2.07 eV, but with an ε₂ of 17 that is too damped to count as a plasmon. The lowest zero that is sharp, or has little loss, is the plasmon at 12.25 eV.", "For light polarised across c, the ε₂ of the transitions between bands is already over 1 at 0.3 eV, the lowest energy that is looked at, so no onset is given. A clear window, in which it stays under 1 just above the plasmon, is looked for only where the plasmon lies under 5 eV.", "At 633 nm, by axis, ε is −1.9 + 16i across c and 6.0 + 32i along c. Depending on the polarisation, it reflects 52% across c and 59% along c, a contrast of 6 points by the unrounded values.", "The absorption of a small sphere of it in water has no strong, clear peak between 0.5 and 5 eV, but rises to 75 μm² per μm³ by 5 eV. The sphere's plasmon needs ε₁ near −3.5 and a small ε₂.", "From 0.81 eV to 2.07 eV, ε₁ is negative for one polarisation and positive for another, and that is the widest of several such stretches. But to count as hyperbolic it has to be larger in size than ε₂ in both, and no such range is 0.05 eV wide. Within that stretch it comes nearest at 1.44 eV, where ε is −11 + 24i across c and 14 + 31i along c."]}, "run_times": {"this_property": ["r²SCAN single point with independent-particle optics (7 atoms, 384 k-points, 192-point k-mesh for the optics, 104 bands, k·p interpolation between the k-points): 31 s on 4 vCPUs (AMD EPYC)."]}}